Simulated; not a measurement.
{"formula": "Au2GeTe2", "space_group": "P2_1/c", "property": "spin–orbit splittings at the band edges", "method": {"name": "r²SCAN with spin–orbit coupling", "program": "dft", "known_error": "In our tests on 11 semiconductors with no atom heavier than tellurium, r²SCAN's split-off energies were typically 5% under the measured ones (in Carrier and Wei, arXiv:cond-mat/0403409), while its gaps are usually too narrow, and its spin splittings have had only one test against measurement (Sakano et al., arXiv:1205.3005)."}, "notes": ["The bands, and so the gap, were made self-consistent with spin–orbit coupling, with no atom moved.", "The crystal has an inversion, which with time reversal keeps every level twofold, so no band's spins are split.", "Coordinates of k are in the reciprocal axes of the conventional cell.", "The remaining notes are on the crystal's structure and ground state.", "Without spin–orbit coupling, a narrow gap in r²SCAN+rVV10 of a compound of Sb, Te, Hg or Tl can be too wide as well as too narrow."], "caution": "The crystal's structure or ground state is in some doubt; see the notes after the results.", "values": {"r²SCAN_gap_without_the_coupling_eV": 0.44, "r²SCAN_gap_with_the_coupling_eV": 0.38, "valence_top_at": "near k = (0.44, 0, 0.15)", "conduction_bottom_at": "near k = (0.38, 0.18, 0.26)", "valence_spin_splitting_meV": 0, "valence_spin_splitting_coefficient_α_eV_Å": 0, "conduction_spin_splitting_meV": 0, "conduction_spin_splitting_coefficient_α_eV_Å": 0}, "structure": {"cell": {"a": 9.604, "b": 7.667, "c": 7.869, "beta": 98.36}, "sites": [["Au", "4e", -0.0275, 0.0919, 0.1615], ["Au", "4e", 0.2734, 0.0594, 0.4774], ["Ge", "4e", 0.2162, 0.7533, 0.06], ["Te", "4e", 0.1732, 0.178, 0.7506], ["Te", "4e", 0.4116, 0.7998, 0.3423]], "relaxed_in": "r²SCAN+rVV10", "starting_structure": "a calculated one from the Alexandria database"}, "ground_state": {"method": "r²SCAN+rVV10", "program": "dft", "energy_above_hull_meV_per_atom": 109, "magnetic_order": "none"}, "notes_on_the_results": {"notes": ["Without the coupling, neither edge is a threefold level that lies clear of the other bands, so no split-off energy is given.", "The remaining notes are on the crystal's structure and ground state.", "The crystal's relaxation moved far from the starting structure.", "The ground state's band edges weren't searched for again with spin–orbit coupling, so its gap with that may be too wide."]}, "run_times": {"this_property": ["r²SCAN single point (20 atoms, 3×3×3 k-mesh): 10 s on 4 vCPUs (AMD EPYC).", "r²SCAN single point (20 atoms, 72 k-points): 18 s on 16 vCPUs (Intel Xeon).", "r²SCAN single point with band energies, 5 runs (20 atoms, 40 k-points): from 21 s (bands at 40 k-points) to 71 s (bands at 101 k-points) on 16 vCPUs (Intel Xeon), summing to 3.0 min.", "r²SCAN+SOC single point with band energies (20 atoms, 30 k-points, with a search for the band edges over many further k-points): 73 s on 16 vCPUs (Intel Xeon).", "Together these used 72 vCPU-minutes."]}}